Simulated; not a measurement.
{"formula": "Ca2FeO4", "space_group": "I4/mmm", "property": "relaxed structure and formation energy", "method": {"name": "r²SCAN+U (U = 2.5 eV on Fe)", "program": "dft", "known_error": "On oxides and halides with a U in our tests, it missed measured formation enthalpies by 0.03 eV per atom and volumes by 1% on average. Its competing phases and elements may have used any of our builds. Put on one zero, their energies agreed within 0.13 meV per atom in nine of ten, but about one magnetic run in fifty ended in another state."}, "notes": ["A learned potential took the relaxation's first steps, and DFT finished it. No distortion of lower symmetry was looked for, except any that an order of spins or orbitals brings, so the crystal may be unstable against one.", "The hull is built from a list of measured and predicted phases of these elements, in the same method. Most of those were relaxed by a learned potential and then loosely by DFT, which in a few left the potential's cell as it was.", "The energies of the metals with a U, and of O₂, F₂ and Cl₂, each have a shift that is fitted to measured formation enthalpies.", "The states at the Fermi level are averaged over about 0.1 eV.", "A label such as O1 counts that element's sites, in the structure's order.", "The formation energy is relative to fcc Ca, Fe's fitted energy and O₂'s fitted energy.", "r²SCAN+U can choose the wrong magnetic order, or give one to a crystal that really has none."], "caution": "Some of these results are doubtful; see the notes after them.", "structure": {"cell": {"a": 3.759, "c": 11.759}, "sites": [["Ca", "4e", 0, 0, 0.3563], ["Fe", "2a", 0, 0, 0], ["O", "4c", 0, 0.5, 0], ["O", "4e", 0, 0, 0.1643]], "relaxed_in": "r²SCAN+U (U = 2.5 eV on Fe)", "before_relaxation": {"source": "a calculated one from the Alexandria database", "space_group": "I4/mmm", "cell": {"a": 3.811, "c": 11.863}, "sites": [["Ca", "4e", 0, 0, 0.3562], ["Fe", "2a", 0, 0, 0], ["O", "4c", 0, 0.5, 0], ["O", "4e", 0, 0, 0.1651]]}}, "values": {"formation_energy_eV_per_atom": -2.529, "energy_above_hull_meV_per_atom": 6, "band_gap_eV": 0.0, "states_at_fermi_level_per_eV_per_atom": 0.09, "unenhanced_sommerfeld_coefficient_mJ_per_K2_per_mol_of_atoms": 0.2, "density_g_per_cm3": 4.0, "volume_Å3_per_atom": 11.87, "magnetic_order": "ferromagnetic", "kind_of_order_is_decided_in_this_method": true, "net_moment_μB_per_formula_unit": 4.0, "dimensions_of_bonding": 3, "is_polar": false, "nearest_neighbours_Å": {"Fe–O": 1.88, "Ca–O": 2.26}, "neighbours": {"Ca": "9 O (1 at 2.26, 4 at 2.53 and 4 at 2.67 Å)", "Fe": "6 O (4 at 1.88 and 2 at 1.93 Å) [FeO₆ octahedron]", "O1": "2 Fe at 1.88 Å (180° apart) and 4 Ca at 2.53 Å", "O2": "1 Fe at 1.93 Å and 5 Ca (1 at 2.26 and 4 at 2.67 Å)"}, "shortest_distances_of_other_pairs_Å": {"Ca–Fe": 3.15, "Ca–Ca": 3.38, "Fe–Fe": 3.76}, "lowest_mixture_of_other_formulas": [{"formula": "Ca3Fe2O7", "space_group": "Cmc2_1", "share_of_atoms": 0.857, "formation_energy_eV_per_atom": -2.408, "structure_is_from": "the Materials Project"}, {"formula": "CaO", "space_group": "Fm-3m", "share_of_atoms": 0.143, "formation_energy_eV_per_atom": -3.293, "structure_is_from": "the Materials Project"}], "energy_above_that_mixture_meV_per_atom": 6}, "notes_on_the_results": {"notes": ["Through its 9 O, Ca shares faces with 5 Ca and 4 Fe, edges with 4 Ca, and corners with 8 Ca and 1 Fe. Through its 6 O, Fe shares faces with 8 Ca, and corners with 2 Ca and 4 Fe (Fe–O–Fe 180°).", "Another structure of this formula, one built by analogy in space group Pbca, lies 5 meV per atom below the crystal. That structure has a formation energy of −2.534 eV per atom and 11.9 Å³ per atom, and is listed with 28 atoms in its primitive cell. On its own mesh of k-points, that structure's gap is zero in r²SCAN+U (a full calculation may find another magnetic order, and a gap that differs by about 1 eV).", "The relaxed crystal is itself among the listed phases, one built by analogy with a form of Sr₂FeO₄.", "The Fe ions lie on a symmetry axis and, by a rough count from the net moment, may have their d level partly filled, and no run started from a Jahn–Teller distortion that alternates from ion to ion. So r²SCAN+U could have missed a gap that needs such a distortion, or an order of the orbitals or charges.", "Occupations of the d shells' natural orbitals, out of 1 for each spin, with U = 2.5 eV on Fe: Fe, majority 1.00 × 3, 0.87, 0.85 and minority 0.34, 0.29, 0.16 × 2, 0.15.", "The electrons with a U may settle in several states, and this is the lowest that a search found in this cell.", "The crystal comes out as a metal with its U, which suits insulators: a U favours moments, and an order of charges or orbitals that would open a gap can be missed."]}, "run_times": {"relaxation_and_ground_state": ["The learned potential PET-OMat, first guess at the structure, which DFT may not use (7 atoms): 6 s on 4 vCPUs (AMD EPYC).", "r²SCAN+U single point, 19 runs (spin-polarised): from 5 s (7 atoms, 75 k-points, light settings) to 16 s (14 atoms, 200 k-points, light settings) on 4 vCPUs (AMD EPYC), summing to 2.8 min.", "r²SCAN+U single point, 6 runs (spin-polarised): from 11 s (14 atoms, 288 k-points, light settings) to 79 s (28 atoms, 576 k-points) on 16 vCPUs (AMD EPYC), summing to 2.5 min.", "r²SCAN+U search for the lowest filling of the orbitals, 2 runs (7 atoms, 32 k-points, spin-polarised, light settings): 4 to 20 s each on 4 vCPUs (AMD EPYC).", "r²SCAN+U relaxation, 3 runs (spin-polarised, 5 steps): from 9 s (7 atoms, 512 k-points) to 36 s (28 atoms, 120 k-points) on 16 vCPUs, summing to 57 s.", "r²SCAN+U single point (7 atoms, 400 k-points, light settings): 8 s on 4 vCPUs (AMD EPYC).", "r²SCAN+U single point with band energies, 2 runs (7 atoms, 2,304 k-points, spin-polarised): 12 s (bands at 30 k-points) and 18 s (bands at 256 k-points) on 16 vCPUs (AMD EPYC).", "Together these used 77 vCPU-minutes."]}}